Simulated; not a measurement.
{"formula": "CaSnN2", "space_group": "R-3m", "property": "effective masses", "method": {"name": "r²SCAN without spin–orbit coupling or phonons, as the bare bands' conductivity masses, averaged over each edge's carriers at 300 K", "program": "The DFT code and BoltzTraP2 26.3.1", "known_error": "In our tests against HSE06 with spin–orbit coupling, r²SCAN's mean masses were 8% off for the electrons of 12 semiconductors and 13% off for the holes of nine, which were mostly too light."}, "notes": ["A carrier's mass is the harmonic mean over directions.", "The distance to the next band is the least at one k-point, among the states within 0.1 eV of the edge.", "Coordinates of k are in the reciprocal axes of the conventional cell.", "The remaining notes are on the crystal's structure and ground state.", "The gap in r²SCAN is typically 20 to 30% too narrow, by our tests."], "caution": "Some of these results are doubtful; see the notes after them.", "structure": {"cell": {"a": 3.308, "c": 16.536}, "sites": [["Ca", "3a", 0, 0, 0], ["Sn", "3b", 0, 0, 0.5], ["N", "6c", 0, 0, 0.2393]], "relaxed_in": "r²SCAN", "starting_structure": "a calculated one from the Alexandria database"}, "values": {"electron_mass_mₑ": 0.21, "electron_masses_by_direction_mₑ": {"in the ab plane": 0.2, "along c": 0.23}, "electron_density_of_states_mass_mₑ": 0.2, "effective_density_of_conduction_states_at_300_K_per_cm3": 2.3e+18, "conduction_bottom_at": "Γ", "distance_to_the_next_conduction_band_eV": 2.24, "hole_mass_mₑ": 0.79, "hole_masses_by_direction_mₑ": {"in the ab plane": 0.89, "along c": 0.64}, "hole_density_of_states_mass_mₑ": 2.9, "effective_density_of_valence_states_at_300_K_per_cm3": 1.2e+20, "valence_top_at": "Γ", "distance_to_the_next_valence_band_eV": 0.0}, "ground_state": {"method": "r²SCAN", "program": "dft", "energy_above_hull_meV_per_atom": 0, "magnetic_order": "none"}, "notes_on_the_results": {"notes": ["HSE06 puts the valence top near k = (0, 0.12, 0.75), so the holes' masses may differ from these."]}, "run_times": {"this_property": ["r²SCAN single point with band energies, 5 runs (4 atoms, 196 k-points): from 6 s (bands at 132 k-points) to 10 s (bands at 255 k-points) on 4 vCPUs (AMD EPYC), summing to 37 s.", "BoltzTraP2, band interpolation and Boltzmann transport (4 atoms, 4 bands, 638 irreducible k-points): 14 s on 4 vCPUs (AMD EPYC).", "Together these used 3.4 vCPU-minutes."]}}